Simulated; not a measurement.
{"material": "amorphous In₅₂Zn₄₈ oxide", "family": "amorphous oxide semiconductors", "design": {"base": "In", "second": "Zn", "second_percent": 48, "third": null, "third_percent": 0, "fourth": null, "fourth_percent": 0}, "nominal_atomic_percent": {"In": 23.01, "O": 55.75, "Zn": 21.24}, "method": "One cell of this glass, which learned potentials quenched from the melt and DFT then relaxed. One cell's values scatter about the glass's. Springs kept the hot anions from pairing. So fast a quench leaves more disorder than a real glass has, and the composition may really crystallise or unmix. VASP then calculated the cells in r²SCAN+rVV10 at one k-point, without spin. A learned potential proposes how the ions follow a strain or a field, and directions in which it slides are pinned. That can leave one cell's modulus a fifth too high. The moduli are Voigt's averages, an upper bound. Neighbours are counted within 1.32 times the cation's usual distance to its three nearest anions, and their means are over the cations. The mean bond length averages each kind of bond's median. The formation energy is from the elements' crystals and molecules, with no correction. The electrons' responses are plain r²SCAN's. The spectrum is of independent electrons on a finer mesh, with the empty bands raised by HSE06's shift. Tauc's line is fitted where α is 30,000 to 200,000 per cm, and no gap is given where it ends well below the cells' lowest transitions. The index is at 633 nm, from ε∞ in a finite field, with that spectrum's dispersion.", "check_against_measurements": {"summary": "Against measurements on dense films and bulk glasses of oxides and oxynitrides, this method's mean error, and its root-mean-square error in a change, were: density 1% low and 5% (45 cases); Young's modulus 18% low and 21% (29 cases); index 1% high and 3% (34 cases); dielectric constant κ 3% low and 37% (76 cases); Tauc gap 13% low and 23% (31 cases, and 1 with no value). Over amorphous materials of all sorts, they were 1% high and 2% for 50 bond lengths, and 1% high and 13% for 53 coordination numbers. No formation energy or thermal conductivity was compared.", "properties": {"density": {"bar": "met", "least_change_taken_as_resolved": "12%"}, "Young's modulus": {"bar": "missed, with an error in a change of 21% (23% among films), against a bar of 11% and 64% for predicting no change", "least_change_taken_as_resolved": "26%"}, "refractive index": {"bar": "missed, with an error in a change of 4.1% among films, against a bar of 3.5% and 19% for predicting no change", "least_change_taken_as_resolved": "7%"}, "dielectric constant κ": {"bar": "missed, with an error in a change of 37% (45% among films), against a bar of 15% and 90% for predicting no change", "least_change_taken_as_resolved": "57%"}, "mean bond length": {"bar": "missed, with an error in a change of 2.7% among films, against a bar of 2% and 22% for predicting no change", "least_change_taken_as_resolved": "4%"}, "mean coordination number": {"bar": "missed, with an error in a change of 13% (15% among films), against a bar of 10% and 69% for predicting no change", "least_change_taken_as_resolved": "17%"}}}, "atoms_in_the_cell": {"In": 22, "O": 54, "Zn": 21}, "density_g_per_cm3": 6.317, "youngs_modulus_gpa": 101.914, "mean_coordination": 5.023, "mean_bond_length_angstrom": 2.094, "formation_energy_ev_per_atom": -1.662, "bulk_modulus_gpa": 108.727, "shear_modulus_gpa": 37.921, "failures": [], "structure_from_the_learned_potential": {"cubic_cell_side_angstrom": 10.792, "positions_angstrom": {"In": [[5.837, 5.792, 3.143], [1.042, 3.697, 7.381], [6.289, 8.032, 0.822], [6.013, 0.96, 8.02], [2.441, 0.942, 7.936], [3.001, 8.498, 1.126], [8.948, 9.367, 4.942], [6.43, 3.73, 10.594], [9.185, 6.054, 2.719], [1.266, 1.241, 4.791], [4.617, 0.319, 0.323], [4.086, 6.034, 6.072], [2.586, 5.973, 3.155], [4.197, 2.762, 5.173], [1.477, 6.972, 8.478], [8.118, 9.147, 8.181], [9.492, 1.436, 7.733], [7.87, 0.459, 0.33], [4.394, 8.927, 8.514], [0.272, 6.433, 5.271], [10.776, 8.858, 2.274], [9.162, 3.429, 5.182]], "O": [[4.865, 4.178, 6.62], [8.099, 5.042, 4.253], [10.134, 3.171, 8.719], [6.15, 1.709, 0.45], [1.417, 9.913, 0.893], [8.714, 2.206, 1.174], [3.836, 10.262, 2.21], [2.779, 2.452, 3.686], [7.53, 5.406, 7.512], [2.428, 2.947, 8.963], [0.398, 7.852, 6.748], [5.041, 5.188, 9.791], [0.658, 1.646, 2.743], [2.91, 4.505, 1.582], [2.415, 8.806, 8.04], [10.115, 7.055, 1.142], [5.923, 4.072, 1.879], [8.226, 4.688, 10.254], [7.88, 2.386, 6.583], [4.13, 4.918, 4.13], [2.453, 2.385, 6.393], [1.853, 10.542, 6.11], [10.654, 2.212, 6.011], [5.305, 1.27, 6.115], [7.34, 6.817, 2.117], [10.402, 10.306, 3.815], [4.539, 6.965, 1.763], [4.157, 0.299, 8.953], [9.563, 10.291, 1.09], [0.467, 5.133, 3.519], [7.342, 7.709, 9.756], [6.128, 9.662, 7.524], [7.911, 0.446, 9.016], [9.318, 10.359, 6.776], [0.521, 0.458, 8.7], [0.469, 3.952, 0.741], [9.834, 7.624, 3.976], [3.232, 1.839, 0.844], [6.51, 10.02, 1.372], [4.952, 7.168, 7.603], [10.259, 4.889, 6.414], [5.788, 2.872, 8.762], [1.75, 7.738, 2.567], [8.058, 8.023, 6.333], [10.589, 6.03, 9.306], [8.386, 1.962, 3.858], [2.44, 6.998, 5.116], [5.545, 1.795, 3.431], [9.938, 8.862, 9.24], [6.901, 10.026, 4.498], [2.423, 5.35, 7.516], [2.281, 6.857, 10.522], [5.808, 6.933, 4.97], [4.598, 8.93, 10.57]], "Zn": [[2.18, 0.637, 1.994], [6.298, 6.33, 8.735], [1.183, 3.505, 2.606], [9.207, 4.945, 8.405], [4.014, 3.992, 8.441], [0.055, 10.239, 10.345], [9.647, 1.001, 2.593], [5.589, 10.598, 3.084], [6.187, 8.678, 5.787], [2.088, 3.158, 0.019], [0.22, 9.611, 7.573], [9.244, 7.233, 10.18], [7.118, 2.588, 2.451], [0.705, 5.84, 0.345], [4.2, 2.955, 2.248], [2.14, 8.696, 5.955], [3.808, 5.731, 0.324], [9.613, 3.388, 10.703], [6.648, 3.718, 7.224], [6.926, 1.206, 5.025], [7.569, 6.247, 5.759]]}}, "structure_relaxed_by_dft": {"cubic_cell_side_angstrom": 10.778, "positions_angstrom": {"In": [[5.834, 5.775, 3.152], [1.037, 3.69, 7.373], [6.278, 8.022, 0.827], [6.003, 0.95, 7.998], [2.45, 0.943, 7.899], [2.999, 8.495, 1.13], [8.973, 9.357, 4.958], [6.441, 3.724, 10.579], [9.17, 6.048, 2.716], [1.23, 1.218, 4.77], [4.603, 0.327, 0.315], [4.078, 6.004, 6.073], [2.589, 5.967, 3.151], [4.185, 2.73, 5.147], [1.482, 6.961, 8.473], [8.109, 9.123, 8.182], [9.477, 1.427, 7.728], [7.857, 0.466, 0.326], [4.381, 8.916, 8.502], [0.275, 6.422, 5.266], [10.766, 8.853, 2.272], [9.154, 3.424, 5.163]], "O": [[4.857, 4.145, 6.607], [8.063, 5.028, 4.24], [10.105, 3.169, 8.699], [6.135, 1.713, 0.458], [1.428, 9.918, 0.905], [8.687, 2.23, 1.14], [3.842, 10.253, 2.205], [2.787, 2.371, 3.644], [7.512, 5.401, 7.502], [2.431, 2.937, 8.93], [0.393, 7.843, 6.736], [5.032, 5.157, 9.786], [0.626, 1.668, 2.723], [2.887, 4.505, 1.584], [2.39, 8.81, 8.055], [10.103, 7.047, 1.142], [5.915, 4.079, 1.867], [8.209, 4.738, 10.242], [7.86, 2.366, 6.561], [4.117, 4.88, 4.126], [2.434, 2.399, 6.357], [1.902, 10.536, 6.088], [10.628, 2.198, 6.01], [5.265, 1.225, 6.106], [7.326, 6.805, 2.112], [10.448, 10.299, 3.844], [4.522, 6.954, 1.782], [4.149, 0.298, 8.942], [9.546, 10.284, 1.114], [0.44, 5.114, 3.519], [7.324, 7.705, 9.743], [6.12, 9.635, 7.519], [7.897, 0.444, 9.005], [9.319, 10.336, 6.791], [0.531, 0.477, 8.696], [0.467, 3.957, 0.716], [9.821, 7.618, 3.969], [3.229, 1.847, 0.821], [6.512, 10.008, 1.366], [4.9, 7.134, 7.627], [10.233, 4.878, 6.398], [5.806, 2.855, 8.756], [1.739, 7.72, 2.558], [8.059, 8.009, 6.331], [10.582, 6.017, 9.279], [8.388, 1.969, 3.838], [2.442, 6.983, 5.11], [5.552, 1.806, 3.441], [9.924, 8.85, 9.258], [6.929, 10.02, 4.486], [2.405, 5.343, 7.491], [2.286, 6.86, 10.507], [5.784, 6.919, 4.976], [4.598, 8.917, 10.556]], "Zn": [[2.194, 0.676, 2.027], [6.282, 6.318, 8.735], [1.167, 3.505, 2.58], [9.194, 4.948, 8.374], [4.025, 3.972, 8.433], [0.068, 10.247, 10.344], [9.622, 0.997, 2.583], [5.597, 10.595, 3.081], [6.19, 8.676, 5.765], [2.074, 3.15, 10.773], [0.238, 9.579, 7.617], [9.215, 7.191, 10.174], [7.111, 2.598, 2.442], [0.706, 5.844, 0.34], [4.196, 2.965, 2.23], [2.13, 8.683, 5.954], [3.806, 5.723, 0.325], [9.599, 3.409, 10.667], [6.644, 3.712, 7.211], [6.92, 1.209, 5.026], [7.562, 6.241, 5.753]]}}, "run_times": ["melt and quench on the learned potential PET-MAD-S 1.6, 6 runs (97 to 104 atoms): 8,099 to 9,887 s each on 4 vCPUs (AMD EPYC).", "r²SCAN+rVV10 relaxation in VASP, 6 runs (97 to 104 atoms): 740 to 19,221 s each on 16 vCPUs (AMD EPYC, Intel Xeon).", "r²SCAN response to a field in VASP, 4 runs (97 to 104 atoms): 2,569 to 4,604 s each on 16 vCPUs (AMD EPYC, Intel Xeon).", "r²SCAN+rVV10 force constants in VASP, 4 runs (97 to 104 atoms): 1,360 to 2,734 s each on 16 vCPUs (AMD EPYC, Intel Xeon).", "r²SCAN+rVV10 elastic constants in VASP, 5 runs (97 to 104 atoms): 2,463 to 2,932 s each on 16 vCPUs (AMD EPYC, Intel Xeon).", "HSE06 levels in VASP, 4 runs (97 to 104 atoms): 272 to 433 s each on 16 vCPUs (AMD EPYC, Intel Xeon).", "r²SCAN optical spectrum in VASP, 4 runs (97 to 104 atoms): 1,494 to 2,306 s each on 16 vCPUs (AMD EPYC).", "r²SCAN+rVV10 elastic constants in VASP, with no result: 2,871 s on 16 vCPUs (AMD EPYC)."]}